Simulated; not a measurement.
{"formula": "BiCuOSe", "space_group": "P4/nmm", "property": "Seebeck coefficient against doping and temperature", "of": {"carriers": "electrons"}, "method": {"name": "Boltzmann equation at a constant relaxation time, on HSE06's bands with spin–orbit coupling, as our own script fitted them to its levels and r²SCAN's", "program": "The DFT code and BoltzTraP2 26.3.1", "known_error": "In our tests on 16 doped crystals with gaps under 1 eV in r²SCAN, it missed 66 measured coefficients by 20 μV/K in the median, and nine in ten by under 70. Our checks add no k-points between the lines that a note describes, so a value can occasionally be off by several times what they show, above all where many bands cross near an edge, as in a supercell."}, "notes": ["Each mass is that of one parabolic band with as many electrons and the same conductivity or Seebeck coefficient. Those are of the electrons alone, and count the undoped crystal's own among them.", "The values without an axis are for grains of all orientations side by side.", "While one sign of carrier conducts, the coefficient depends on how the relaxation time changes with energy, and not on its length. The second set of values has scattering in proportion to the density of states, which in doped crystals missed measurements by more, nearly always falling short, and sometimes had the wrong sign.", "Doping only moves the Fermi level in the static crystal's bands, which is crude at 10²¹ per cm³. Phonon drag and polarons are left out, and whether the crystal can be so doped or so heated isn't calculated.", "The remaining notes are on the crystal's structure and ground state.", "The ground state's two gaps alone don't show whether spin–orbit coupling has inverted the bands.", "r²SCAN puts Cu's and Ag's filled d levels too high, so such a compound's gap is typically 0.6 to 1.1 eV too narrow, and can close.", "With spin–orbit coupling a gap in r²SCAN is usually too narrow, unless the bands are inverted, so it needn't be nearer the real one than the gap without."], "caution": "Some of these results are doubtful; see the notes after them.", "values": {"net_doping_per_cm3": [1e+18, 1e+19, 1e+20, 1e+21], "seebeck_coefficient_microvolt_per_K": {"300 K": [-312, -148, -68, null], "600 K": [-446, -264, -129, null], "900 K": [-325, -338, -186, null]}, "seebeck_coefficient_with_scattering_by_density_of_states_microvolt_per_K": {"300 K": [-245, -76, -36, null], "600 K": [-345, -160, -55, null], "900 K": [-348, -226, -83, null]}, "seebeck_coefficient_by_axis_microvolt_per_K": {"a": {"300 K": [-317, -155, -70, null], "600 K": [-455, -273, -129, null], "900 K": [-332, -340, -182, null]}, "c": {"300 K": [-286, -109, -12, null], "600 K": [-381, -197, -121, null], "900 K": [-266, -315, -239, null]}}, "conductivity_over_relaxation_time_1e18_per_ohm_m_s": {"300 K": [0.12, 1.1, 8.4, null], "600 K": [0.1, 0.95, 8.2, null], "900 K": [0.22, 0.89, 7.9, null]}, "conductivity_over_relaxation_time_by_axis_1e18_per_ohm_m_s": {"a": {"300 K": [0.14, 1.4, 12, null], "600 K": [0.13, 1.3, 12, null], "900 K": [0.29, 1.2, 11, null]}, "c": {"300 K": [0.063, 0.51, 1.2, null], "600 K": [0.037, 0.32, 1.4, null], "900 K": [0.065, 0.25, 1.8, null]}}, "undoped_seebeck_coefficient_microvolt_per_K": {"600 K": -327, "900 K": -252}, "undoped_seebeck_coefficient_with_scattering_by_density_of_states_microvolt_per_K": {"600 K": -562, "900 K": -370}, "undoped_seebeck_coefficient_by_axis_microvolt_per_K": {"a": {"600 K": -342, "900 K": -261}, "c": {"600 K": -232, "900 K": -179}}, "undoped_conductivity_over_relaxation_time_1e18_per_ohm_m_s": {"600 K": 0.0091, "900 K": 0.18}, "undoped_conductivity_over_relaxation_time_by_axis_1e18_per_ohm_m_s": {"a": {"600 K": 0.012, "900 K": 0.24}, "c": {"600 K": 0.0036, "900 K": 0.055}}, "undoped_carriers_of_each_sign_per_cm3": {"600 K": 7.3e+16, "900 K": 1.6e+18}, "fermi_level_above_the_conduction_band_bottom_eV": {"300 K": [-0.02, 0.06, 0.21, null], "600 K": [-0.12, 0.01, 0.19, null], "900 K": [-0.19, -0.07, 0.15, null]}, "conductivity_mass_in_electron_masses": {"300 K": [0.24, 0.26, 0.33, null], "600 K": [0.28, 0.3, 0.34, null], "900 K": [0.32, 0.33, 0.36, null]}, "seebeck_mass_in_electron_masses": {"300 K": [0.24, 0.28, 0.5, null], "600 K": [0.35, 0.38, 0.53, null], "900 K": [0.48, 0.49, 0.61, null]}, "highest_power_factor_over_relaxation_time_1e10_W_per_m_K2_s": {"300 K": 7.4, "600 K": 26, "900 K": 50}, "doping_at_that_power_factor_per_cm3": {"300 K": 7e+20, "600 K": 8e+20, "900 K": 1e+21}, "seebeck_coefficient_at_that_power_factor_microvolt_per_K": {"300 K": -37, "600 K": -69, "900 K": -92}, "with_a_coefficient_of_at_least_100_microvolt_per_K": {"highest_power_factor_over_relaxation_time_1e10_W_per_m_K2_s": {"300 K": 3.6, "600 K": 16, "900 K": 49}, "doping_at_that_power_factor_per_cm3": {"300 K": 4e+19, "600 K": 2e+20, "900 K": 7e+20}, "seebeck_coefficient_at_that_power_factor_microvolt_per_K": {"300 K": -100, "600 K": -101, "900 K": -101}}, "gap_of_these_bands_eV": 0.72}, "structure": {"origin_choice": 2, "cell": {"a": 3.916, "c": 9.035}, "sites": [["Bi", "2c", 0.25, 0.25, 0.3612], ["Cu", "2a", 0.75, 0.25, 0], ["O", "2b", 0.75, 0.25, 0.5], ["Se", "2c", 0.25, 0.25, 0.8276]], "relaxed_in": "r²SCAN", "starting_structure": "a calculated one from the Materials Project"}, "ground_state": {"method": "r²SCAN", "program": "dft", "energy_above_hull_meV_per_atom": 0, "magnetic_order": "none"}, "notes_on_the_results": {"notes": ["The bands are r²SCAN's, corrected by a fit to HSE06's own levels at 40 k-points. Near the edges the fit misses a point that is left out of it by about 4 meV, on average.", "The bands have a gap of 0.72 eV, against a gap of 0.21 eV in r²SCAN with spin–orbit coupling.", "Within 0.3 eV of their bottom, the conduction bands have minima at Z (one valley) and at Z (one valley, 0.26 eV higher). Valleys with a barrier of under 15 meV between them count as one. Where two bands cross, the interpolation can make the crossing look like a valley.", "The sums count the calculated bands' states within 1.2 eV of the band edges, with BoltzTraP2's limit on the Fermi function's argument (fd._FD_XMAX) set to 60. For the second set, our script finds the mean squared velocity at each energy in bins of 0.005 meV, on up to eight randomly shifted k-meshes.", "BoltzTraP2 interpolated the bands from 1,183 k-points that symmetry leaves distinct, and misses further points near the edges by about 1 meV. The crystal's lattice planes lie up to 9.0 Å apart, so each k-point near a band edge was put on a line of 16 across the zone, at right angles to those planes. As a check, the sums were repeated with lines of half as many, and with a Fourier series that is smoother from one line to the next, each time with other random shifts. That changes the given tables of Seebeck coefficients and conductivities by 1% or less, with a coefficient's size taken as at least 86 μV/K and at most 500.", "The undoped crystal's own electrons and holes change the coefficient by 10 μV/K or more up to 10¹⁸ per cm³ at 900 K, and the second set's often at heavier doping and lower temperature too. Those values hang on the gap, and on giving electrons and holes the same relaxation time.", "The undoped values hang on the gap, and the coefficient above all on the assumption that electrons and holes have the same relaxation time. At 600 K they hold only for a perfect crystal, since a real one's defects can outnumber so few carriers. At 300 K so few carriers cross the gap that they aren't given.", "A null Seebeck coefficient at one doping is where the Fermi level would lie over 0.5 eV beyond the gap, which wasn't calculated.", "The highest power factor is sought among the dopings of 10¹⁷ to 10²¹ per cm³ that give the coefficient the carriers' own sign, and leave the Fermi level within 0.5 eV of the gap. At 300, 600 and 900 K it is still rising at one of those limits. At 300, 600 and 900 K its coefficient is under 100 μV/K in size, so the carriers' own conduction of heat would leave a poor thermoelectric."]}, "run_times": {"this_property": ["r²SCAN+SOC single point with band energies, 11 runs (8 atoms, 128 k-points): from 9 s (bands at 40 k-points) to 47 s (bands at 119 k-points) on 16 vCPUs, summing to 4.1 min.", "r²SCAN+SOC single point with band energies, 3 runs (8 atoms, 128 k-points): from 12 s (bands at 3 k-points) to 16 s (bands at 15 k-points) on 4 vCPUs, summing to 41 s.", "Gaussian-process model of a hybrid's correction to the bands, 3 runs: 1 to 3 s each on 4 vCPUs (Intel Xeon), summing to 6 s.", "HSE06+SOC single point with band energies, 2 runs (8 atoms, 36 k-points, light settings): 55 s (bands at 12 k-points) and 76 s (bands at 18 k-points) on 16 vCPUs (AMD EPYC).", "BoltzTraP2, band interpolation and Boltzmann transport, 3 runs (8 atoms, 6 bands): from 34 s to 61 s (both of those: 1,183 irreducible k-points) on 4 vCPUs (AMD EPYC), summing to 2.2 min.", "BoltzTraP2, band interpolation and search for valleys (8 atoms, 6 bands, 354 irreducible k-points): 20 s on 4 vCPUs (AMD EPYC).", "Together these used 1.9 vCPU-hours."]}}